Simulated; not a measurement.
{"formula": "Cu6RhF12", "space_group": "R-3", "property": "magnetocrystalline anisotropy and orbital moments", "method": {"name": "r²SCAN with spin–orbit coupling, by second variation with a local stand-in for r²SCAN's exchange–correlation kernel in the spins' response", "program": "dft", "known_error": "On 20 ferromagnetic metals in our tests, given their measured structures and orders, it had the measured easy direction for 15 and the anisotropy constant within a factor of two for 10, but another order can reverse its sign."}, "notes": ["These values belong to the calculated collinear order, which may well not be the real one, and another order would have others.", "The finest k-mesh has 1,280 points, with 127 empty bands and a smearing of 0.1 eV.", "An element's sites are numbered as they come in the structure.", "The remaining notes are on the crystal's structure and ground state.", "r²SCAN+U can choose the wrong magnetic order, or give one to a crystal that really has none."], "caution": "The crystal's structure or ground state is in some doubt; see the notes after the results.", "structure": {"cell": {"a": 9.166, "c": 9.184}, "sites": [["Cu", "18f", 0.027, 0.2499, 0.6536], ["Rh", "3a", 0, 0, 0], ["F", "18f", -0.0011, 0.8183, 0.1187], ["F", "18f", 0.0098, 0.2069, 0.3782]], "relaxed_in": "r²SCAN+U (U = 3 eV on Cu)", "starting_structure": "a calculated one from the Alexandria database"}, "values": {"anisotropy_constant_MJ_per_m3": null}, "ground_state": {"method": "r²SCAN+U", "program": "dft", "energy_above_hull_meV_per_atom": 138, "magnetic_order": "ferromagnetic"}, "notes_on_the_results": {"notes": ["None of the figures below is given as a value, since it is an oxide or a halide that comes out as a metal, which is often false and then spoils the anisotropy.", "Spin–orbit coupling is added to the collinear state by second variation. In r²SCAN the spin moments within atomic spheres are Cu 0.42, F2 0.06 μB. This calculation leaves out the U, so its moments and gap differ from the ground state's. The net spin moment gives μ₀M = 0.16 T.", "The spins come out lying in the plane at right angles to c. Along c they cost 0.085 meV per magnetic atom more, so K = −0.368 MJ/m³, to within about 0.028 from the k-points and their smearing.", "Orbital moments within atomic spheres, in second variation, with the spins along c and then along a, and positive where parallel to the atom's spin: Cu 0.081 and 0.039; Rh 0.002 and 0.002; F2 −0.004 and −0.001 μB.", "The remaining notes are on the crystal's structure and ground state.", "The crystal comes out as a metal with its U, which suits insulators: a U favours moments, and an order of charges or orbitals that would open a gap can be missed."]}, "run_times": {"this_property": ["r²SCAN single point with force-theorem magnetic anisotropy, 2 runs (19 atoms, 160 k-points, spin-polarised): 57 s and 2.5 min (1,280-point k-mesh for the non-self-consistent bands) on 16 vCPUs (AMD EPYC).", "pymatgen, Ewald sums of magnetic dipoles: 1 s on 4 vCPUs (AMD EPYC).", "Together these used 55 vCPU-minutes."]}}